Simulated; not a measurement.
{"fragment": "Al(N(CH3)2)3Cl", "formula": "AlC6H18N3Cl", "face": "η₂-CuAl(001)", "about": "Part of a network of reactions for the thermal atomic layer deposition of CuAl on itself. The slab was cut from the crystal at rev-vdW-DF2's lattice (a = 12.064, b = 4.085, c = 6.914 Å), and is 11.3 Å thick, with its lowest 70% of atoms held and Al and Cu outermost. That cell is monoclinic, with β = 124.9°. In rev-vdW-DF2 it had the lowest surface energy of 43 endings of 6 low-index faces that aren't polar, each in its smallest cell, at chemical potentials midway between those of the film's equilibria with its two neighbouring solids. In rev-vdW-DF2's tests of this slab with Cl, CO and an adatom, a finer k-mesh than the energies' moved an energy of adsorption by up to 0.02 eV (1.6%), a wider cell (where the site was the same) by 0.01 eV (1.1%), and more held layers by 0.05 eV (3.6%), where the percentages are of those energies' mean size. The film is taken to be this form of the crystal, though it may grow in another, or be amorphous.", "method": "Plane-wave PAW DFT. rev-vdW-DF2 made the structures and vibrations, from starts that learned potentials proposed, and r²SCAN+rVV10, optB88-vdW and RPBE are single points on those structures. optB88-vdW is close kin to rev-vdW-DF2, so their agreement shows little, and RPBE has no dispersion, so it binds large fragments too weakly. A star marks what is adsorbed. Each fragment is alone in its cell on a clean face, where a film that grows is crowded and rough. Energies are electronic, with no zero-point energy unless they say so. The slab is Al72Cu66, with its lowest 96 atoms held, in a cell of 1.48 nm² by 30 Å, with a dipole correction. Its k-mesh is 2×2 shifted for structures and 3×3 shifted for energies, which are extrapolated from a Gaussian smearing of 0.2 eV. Each energy had a search for lower electronic states. rev-vdW-DF2's also tested for a magnet, and the other methods have spin only where it found one. Free molecules and solids were relaxed in rev-vdW-DF2 too, in cells and meshes of their own, and each method has one cutoff for them and the slab. Atoms count as bonded within 1.22 times the sum of their covalent radii plus 0.1 Å, and hollows of different stacking aren't told apart. Wavenumbers are with the slab held still, so by the reduced mass the stretch of a bond to one of its atoms is too low, by up to about half where that atom is much the lighter.", "search": "The learned potential PET-MAD relaxed 112 starts, which were made by docking it at random sites. It then tried 96 changes to the lowest. Another learned potential relaxed 144 more starts. DFT relaxed 2 of the proposed structures.", "known_errors": ["Against 9 binding energies of H, O and small molecules on Ru, Rh and Ir, derived from measurements, the mean absolute error was 0.33 eV (29% of the mean size) in rev-vdW-DF2, 0.49 (43%) in r²SCAN+rVV10, 0.33 (29%) in optB88-vdW and 0.29 (25%) in RPBE. In rev-vdW-DF2, all of them were too strong. RPBE's error is mostly that of NH₃ and two alkanes, which it binds too weakly or not at all. In rev-vdW-DF2, 7 differences between them of over 0.2 eV (0.61 on average) were 25% off, and 100% had the right sign. So rev-vdW-DF2 missed our pass mark (0.2 eV and 25%, with differences under 50% off and 85% right in sign). Trends between faces are barely tested. No measured case had a halogen, a precursor or a large ligand, or was on Mo or a compound.", "In all 26 whole reactions that were checked against tabulated enthalpies (of metal halides, carbonyls and RuO₄), all four methods put the way from the gaseous precursor to the film too far uphill, by a mean 1.6 to 1.9 eV a molecule (47% to 57% of the mean size). Their spread doesn't show this error, and how it's shared among the steps is unknown.", "A random 75 early fragments were searched again, about three times as hard and from another seed. In rev-vdW-DF2 that found a state over 0.1 eV lower (3% of a mean formation energy) in 6 of them, by at most 0.8 eV. The larger ones among them had had about 50 to 65 starts on PET-MAD, where later ones have 112."], "first_starts_that_became_something_else_on_PET-MAD": {"Al(N(CH3)2)3* + Cl*": 19, "Al(N(CH3)2)2Cl* + N(CH3)2*": 5}, "formation_energy_eV": {"reaction": "Al(solid) + 6 CH4(g) + 3 NH3(g) + HCl(g) → Al(N(CH3)2)3Cl* + 8 H2(g)", "rev-vdW-DF2": -0.08, "r²SCAN+rVV10": 0.21, "optB88-vdW": -0.66, "RPBE": 3.84, "range": "4.50 eV, 376% of their mean size (0.87 eV without RPBE)", "signs": "differ"}, "in_rev-vdW-DF2": {"bonded": "N to 1 Al (×3)", "bonds_to_the_slab_Å": {"N6–Al(s)": [2.04], "N15–Al(s)": [2.05], "N24–Al(s)": [2.04]}, "own_bonds_Å": {"Al1–N6": 1.98, "C2–N6": 1.5, "N6–C7": 1.5, "Al1–N15": 1.93, "C11–N15": 1.5, "N15–C16": 1.49, "Al1–N24": 1.98, "C20–N24": 1.5, "N24–C25": 1.5, "Al1–Cl29": 2.18}, "bader_charge_e": -1.1, "bader_charges_e": {"Al1": 2.39, "C2": 0.27, "N6": -1.49, "C7": 0.25, "C11": 0.27, "N15": -1.5, "C16": 0.26, "C20": 0.25, "N24": -1.49, "C25": 0.27, "Cl29": -0.81}, "work_function_eV": {"clean": 4.1, "with_it": 3.63}, "largest_move_of_a_slab_atom_Å": 0.37, "poses_and_their_eV_above_it_on_the_structures_mesh": [["N to 1 Al (×3)", 0.0], ["Al to 2 Al and 1 Cu; N to 1 Al (×3)", 0.35]], "structure_Å": "Al1 0.00 0.00 2.71; C2 1.01 -2.73 2.84; H3 0.71 -2.67 3.90; H4 1.89 -3.38 2.75; H5 0.20 -3.20 2.25; N6 1.34 -1.38 2.29; C7 2.64 -1.01 2.95; H8 2.50 -0.91 4.03; H9 3.03 -0.08 2.53; H10 3.39 -1.80 2.75; C11 -2.11 -1.90 2.86; H12 -1.87 -1.90 3.93; H13 -1.59 -2.71 2.35; H14 -3.19 -2.09 2.74; N15 -1.79 -0.57 2.25; C16 -2.80 0.37 2.82; H17 -3.80 -0.06 2.69; H18 -2.78 1.32 2.30; H19 -2.62 0.52 3.90; C20 1.59 2.31 2.91; H21 1.58 2.13 4.00; H22 2.42 1.76 2.45; H23 1.77 3.38 2.73; N24 0.28 1.91 2.30; C25 -0.72 2.84 2.90; H26 -0.91 2.59 3.96; H27 -0.34 3.87 2.83; H28 -1.67 2.81 2.35; Cl29 0.01 -0.01 4.89; Al(s) 1.66 -1.53 0.28; Al(s) -1.94 -0.65 0.20; Al(s) 0.39 2.24 0.28"}, "run_times": ["a search for a fragment's poses with the learned potential PET-MAD (167 atoms): 1,520 s on 16 vCPUs (AMD EPYC).", "relaxations with a learned potential, and not DFT (167 atoms): 27 s on one shared H100.", "rev-vdW-DF2 relaxation of a slab, 3 runs (138 to 167 atoms): 83 to 500 s each on 16 vCPUs (AMD EPYC, Intel Xeon).", "rev-vdW-DF2 single point on a slab, with a search for lower electronic states, 2 runs (138 atoms): 58 to 892 s each on 16 vCPUs (AMD EPYC, Intel Xeon).", "r²SCAN+rVV10 single point on a slab, with a search for lower electronic states, 2 runs (138 to 167 atoms): 311 to 503 s each on 16 vCPUs (AMD EPYC, Intel Xeon).", "optB88-vdW single point on a slab, with a search for lower electronic states, 2 runs (138 to 167 atoms): 212 to 238 s each on 16 vCPUs (Intel Xeon).", "RPBE single point on a slab, with a search for lower electronic states, 2 runs (138 to 167 atoms): 79 to 166 s each on 16 vCPUs (AMD EPYC, Intel Xeon).", "a run of the DFT code that needed more memory (167 atoms): 1,043 s on 16 vCPUs (Intel Xeon).", "rev-vdW-DF2 single point on a slab, with a search for lower electronic states (167 atoms): 346 s on 32 vCPUs (AMD EPYC).", "rev-vdW-DF2 force constants of an adsorbate by finite differences in the DFT code, 5 runs (167 atoms): 1,145 to 1,744 s each on 16 vCPUs (AMD EPYC, Intel Xeon)."]}